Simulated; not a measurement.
{"formula": "Li2HgMnBr6", "space_group": "R3", "property": "relaxed structure and formation energy", "method": {"name": "r²SCAN+U+rVV10 (U = 1.7 eV on Mn)", "program": "dft", "known_error": "On oxides and halides with a U in our tests, it missed measured formation enthalpies by 0.03 eV per atom and volumes by 2% on average. Its competing phases and elements may have used any of our builds. Put on one zero, their energies agreed within 0.13 meV per atom in nine of ten, but about one magnetic run in fifty ended in another state."}, "notes": ["A learned potential took the relaxation's first steps, and DFT finished it. No distortion of lower symmetry was looked for, except any that an order of spins or orbitals brings, so the crystal may be unstable against one.", "The values with spin–orbit coupling rest on a further run, with no atom moved and the spins started along c. All the others leave it out.", "The hull is built from a list of measured and predicted phases of these elements, in the same method. Most of those were relaxed by a learned potential and then loosely by DFT, which in a few left the potential's cell as it was.", "The energies of the metals with a U, and of O₂, F₂ and Cl₂, each have a shift that is fitted to measured formation enthalpies.", "A label such as Li1 counts that element's sites, in the structure's order.", "The formation energy is relative to bcc Li, solid Hg, Mn's fitted energy and solid Br₂.", "Our list of phases has no other structure of this formula, so none was compared.", "Its gap is called direct or indirect in the zone of the magnetic cell, which is twice as large as the crystal's primitive cell and folds its bands.", "In our tests on five chlorides and bromides, the gap in r²SCAN with a U was up to 1.5 eV too narrow.", "r²SCAN+U+rVV10 can choose the wrong magnetic order, or give one to a crystal that really has none."], "structure": {"cell": {"a": 6.805, "c": 18.624}, "sites": [["Li", "3a", 0, 0, 0], ["Li", "3a", 0, 0, 0.4884], ["Hg", "3a", 0, 0, 0.1934], ["Mn", "3a", 0, 0, 0.6841], ["Br", "9b", 0.0122, 0.3456, 0.7525], ["Br", "9b", 0.0211, 0.7024, 0.5881]], "relaxed_in": "r²SCAN+U+rVV10 (U = 1.7 eV on Mn)", "before_relaxation": {"source": "a calculated one from the Alexandria database", "space_group": "R3", "cell": {"a": 6.911, "c": 18.893}, "sites": [["Li", "3a", 0, 0, 0], ["Li", "3a", 0, 0, 0.488], ["Hg", "3a", 0, 0, 0.1927], ["Mn", "3a", 0, 0, 0.6837], ["Br", "9b", 0.015, 0.3412, 0.7516], ["Br", "9b", 0.0172, 0.705, 0.5889]]}}, "values": {"formation_energy_eV_per_atom": -1.199, "energy_above_hull_meV_per_atom": 36, "band_gap_eV": 2.05, "gap_is_direct": true, "least_direct_gap_eV": 2.05, "density_g_per_cm3": 4.99, "volume_Å3_per_atom": 24.9, "magnetic_order": "antiferromagnetic", "kind_of_order_is_decided_in_this_method": true, "net_moment_μB_per_formula_unit": 0.0, "formation_energy_with_spin_orbit_eV_per_atom": -1.193, "band_gap_with_spin_orbit_eV": 2.02, "dimensions_of_bonding": 3, "is_polar": true, "nearest_neighbours_Å": {"Mn–Br": 2.64, "Li–Br": 2.65, "Hg–Br": 2.72}, "neighbours": {"Li1": "6 Br (3 at 2.69 and 3 at 2.71 Å) [LiBr₆ octahedron, angles 86 to 93°]", "Li2": "6 Br (3 at 2.65 and 3 at 2.80 Å) [LiBr₆ octahedron, angles 81 to 98°]", "Hg": "6 Br (3 at 2.72 and 3 at 2.96 Å) [HgBr₆ octahedron, angles 79 to 104°]", "Mn": "6 Br (3 at 2.64 and 3 at 2.76 Å) [MnBr₆ octahedron, angles 83 to 99°]", "Br1": "1 Mn at 2.64 Å, 2 Li at 2.65 and 2.71 Å and 1 Hg at 2.96 Å", "Br2": "2 Li at 2.69 and 2.80 Å, 1 Hg at 2.72 Å and 1 Mn at 2.76 Å"}, "shortest_distances_of_other_pairs_Å": {"Li–Hg": 3.6, "Li–Mn": 3.65}, "lowest_mixture_of_other_formulas": [{"formula": "Li2MnBr4", "space_group": "Cmmm", "share_of_atoms": 0.7, "formation_energy_eV_per_atom": -1.532, "structure_is_from": "the Materials Project"}, {"formula": "HgBr2", "space_group": "Cmc2_1", "share_of_atoms": 0.3, "formation_energy_eV_per_atom": -0.542, "structure_is_from": "the Materials Project"}], "energy_above_that_mixture_meV_per_atom": 36}, "notes_on_the_results": {"notes": ["Through its 6 Br, Li1 shares a face with 1 Hg, edges with 3 Mn, and corners with 6 Li (Li–Br–Li 131 to 139°) and 3 Hg. Through its 6 Br, Li2 shares a face with 1 Mn, edges with 3 Hg, and corners with 6 Li (Li–Br–Li 131 to 139°) and 3 Mn. Through its 6 Br, Hg shares a face with 1 Li, edges with 3 Li, and corners with 3 Li and 6 Mn. Through its 6 Br, Mn shares a face with 1 Li, edges with 3 Li, and corners with 3 Li and 6 Hg.", "Occupations of the d shells' natural orbitals, out of 1 for each spin, with U = 1.7 eV on Mn: Mn, majority 1.00 × 3, 0.99 × 2 and minority 0.10 × 2, 0.03, 0.02 × 2."]}, "run_times": {"relaxation_and_ground_state": ["The learned potential PET-OMat, first guess at the structure, which DFT may not use (10 atoms): 8 s on 4 vCPUs (AMD EPYC).", "r²SCAN+U+rVV10 single point, 3 runs (10 atoms, spin-polarised): from 20 s (4×4×4 k-mesh, light settings) to 32 s (50 k-points, light settings) on 4 vCPUs (Intel Xeon), summing to 73 s.", "r²SCAN+U+rVV10 single point, 6 runs (spin-polarised): from 6 s (20 atoms, 32 k-points, light settings) to 64 s (20 atoms, 100 k-points) on 16 vCPUs, summing to 2.0 min.", "r²SCAN+U+rVV10 relaxation (10 atoms, 50 k-points, spin-polarised, 6 steps): 7 s on 16 vCPUs (AMD EPYC).", "r²SCAN+U+rVV10 single point with band energies, 3 runs (20 atoms, spin-polarised): from 8 s (18 k-points, bands at 12 k-points) to 54 s (100 k-points, bands at 7 k-points) on 16 vCPUs, summing to 97 s.", "r²SCAN+U+rVV10+SOC single point with band energies (20 atoms, 18 k-points, bands at 12 k-points): 43 s on 16 vCPUs (Intel Xeon).", "Together these used 77 vCPU-minutes."]}}